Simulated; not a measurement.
{"formula": "Cs2MnRhS4", "space_group": "C2/c", "property": "effective masses", "method": {"name": "r²SCAN+rVV10 without spin–orbit coupling or phonons, as the bare bands' conductivity masses, averaged over each edge's carriers at 300 K", "program": "The DFT code and BoltzTraP2 26.3.1", "known_error": "We have no test on magnets or on bands as narrow as its holes', whose masses depend strongly on the functional, and whose real carriers often hop as small polarons."}, "notes": ["A carrier's mass is the harmonic mean over directions.", "The distance to the next band is the least at one k-point, among the states within 0.1 eV of the edge.", "The masses are averaged over magnetic domains.", "The moments are held in their order, which a real crystal may have lost at 300 K. Another order, even of nearly the same energy, can halve or double a heavy mass.", "The remaining notes are on the crystal's structure and ground state.", "r²SCAN+rVV10 can choose the wrong magnetic order, or give one to a crystal that really has none."], "caution": "Some of these results are doubtful; see the notes after them.", "values": {"electron_mass_mₑ": 2.6, "electron_masses_by_direction_mₑ": {"at 5° from [10−1]": 2.1, "at 11° from [101]": 2.5, "along b": 3.2}, "electron_density_of_states_mass_mₑ": 2.2, "effective_density_of_conduction_states_at_300_K_per_cm3": 7.9e+19, "distance_to_the_next_conduction_band_of_its_spin_eV": 0.04, "hole_mass_mₑ": 7.0, "hole_masses_by_direction_mₑ": {"along b": 5.8, "at 6° from [101]": 7.0, "at 12° from [10−1]": 8.9}, "hole_density_of_states_mass_mₑ": 6.6, "effective_density_of_valence_states_at_300_K_per_cm3": 4.2e+20, "distance_to_the_next_valence_band_of_its_spin_eV": 0.0}, "structure": {"cell": {"a": 14.286, "b": 5.388, "c": 13.034, "beta": 117.7}, "sites": [["Cs", "8f", 0.1783, 0.2345, 0.0967], ["Mn", "4e", 0, 0.4831, 0.25], ["Rh", "4e", 0, 0.9852, 0.25], ["S", "8f", 0.0603, 0.2738, 0.6577], ["S", "8f", 0.1326, 0.246, 0.3694]], "relaxed_in": "r²SCAN+rVV10", "starting_structure": "a calculated one from the Alexandria database"}, "ground_state": {"method": "r²SCAN+rVV10", "program": "dft", "energy_above_hull_meV_per_atom": 126, "magnetic_order": "antiferromagnetic"}, "notes_on_the_results": {"notes": ["The gap of these bands, 0.20 eV, is well under HSE06's, 0.84, but HSE06 can overstate the gaps of such compounds, so either may be the nearer.", "The real crystal may be a metal, without these band edges.", "The magnetic cell is twice as large as the crystal's primitive cell. That folds the bands, so the next band can be the same one, brought from another wavevector.", "The remaining notes are on the crystal's structure and ground state.", "The crystal's relaxation began in space group Fddd with 16 atoms in the primitive cell, and didn't keep that symmetry.", "Against the structure on which the magnetic orders were first compared, the lowest one's relaxation strains the crystal by up to 5.6% and shifts atoms by up to 0.71 Å.", "Calculated moments can open a gap as narrow as this crystal's in one that is really a metal, as r²SCAN's do in TaSe₂, though a real gap may also be wider."]}, "run_times": {"this_property": ["r²SCAN+rVV10 single point with band energies, 6 runs (32 atoms, 80 k-points, spin-polarised): from 59 s (bands at 1 k-point) to 11 min (bands at 320 k-points) on 16 vCPUs (Intel Xeon), summing to 36 min.", "BoltzTraP2, band interpolation and Boltzmann transport (32 atoms, 22 bands, 406 irreducible k-points): 5 s on 4 vCPUs (Intel Xeon).", "Together these used 9.7 vCPU-hours."]}}